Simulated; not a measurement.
{"series": "decomposition of an adsorbed fragment, as the crystal changes (reaction: SiH₂* → SiH* + H*; face: (001)-2×1; cover of the other sites: none; site: neighbouring atoms of two dimers in one row, bridged; strain: strained by +1.5% in its plane)", "what_changes": "the crystal", "about": "These values are gathered from the members' own records, and the series may have further members that aren't given here. A pair of members is compared in the methods that have both. The methods disagree on it if two put it in opposite orders, each by more than any stated margin, and it's otherwise too close to tell if one is within that margin. Signs are counted likewise. A percentage is null where the mean size is within the margin. Agreement between methods doesn't show that they're right.", "quantities": [{"quantity": "the barrier from the lowest earlier minimum on the surface to the saddle, in eV", "methods_and_checks": ["Plane-wave PAW DFT on slabs in the DFT code, with no zero-point terms. A learned potential proposed the structures, r²SCAN+rVV10 converged them, and any other method is a single point on those. This sort of step missed our check against measurements. Against a barrier that we estimated from the measured lifetime of SiH₃ on Si(001) and an assumed prefactor, with zero-point terms added and the lowest of our mechanisms, r²SCAN+rVV10 was 0.34 eV too low (36% of its size). On the same structures the error was 0.34 eV (37%) in HSE06-D3(BJ), 0.53 eV (56%) in rev-vdW-DF2, 0.40 eV (43%) in RPBE. RPBE has no dispersion term, so can put a state that dispersion binds, as it does a large adsorbed molecule, far too high. The methods' agreement is therefore also counted without it."], "members": [{"member": "Ge, bridging neighbouring atoms of two dimers in one row (Ge and Ge)", "note": "Its own record lists a doubt.", "r²SCAN+rVV10": 1.03, "HSE06-D3(BJ)": 1.06, "rev-vdW-DF2": 0.75, "RPBE": 0.87}, {"member": "Si, bridging neighbouring atoms of two dimers in one row (Si and Si)", "note": "Its own record lists a doubt. In one of its states a bare dimer is flat, and the methods disagree on what that costs.", "r²SCAN+rVV10": 0.95, "HSE06-D3(BJ)": 1.08, "rev-vdW-DF2": 0.76, "RPBE": 0.82}], "agreement": {"margin": 0.03, "all methods but RPBE": {"on_each_member's_sign": {"agree": 2, "disagree": 0}, "on_each_pair's_order": {"agree": 0, "disagree": 0, "too_close_to_tell": 1}}, "all methods": {"on_each_member's_sign": {"agree": 2, "disagree": 0}, "on_each_pair's_order": {"agree": 0, "disagree": 0, "too_close_to_tell": 1}}, "HSE06-D3(BJ) against r²SCAN+rVV10": {"on_each_member's_sign": {"agree": 2, "disagree": 0}, "on_each_pair's_order": {"agree": 0, "disagree": 0, "too_close_to_tell": 1}, "mean_difference": 0.08, "mean_absolute_difference_as_percent_of_the_mean_size": 8.1, "mean_absolute_difference_in_changes_between_members_as_percent_of_their_mean_size": 125.0}, "rev-vdW-DF2 against r²SCAN+rVV10": {"on_each_member's_sign": {"agree": 2, "disagree": 0}, "on_each_pair's_order": {"agree": 0, "disagree": 0, "too_close_to_tell": 1}, "mean_difference": -0.235, "mean_absolute_difference_as_percent_of_the_mean_size": 23.7, "mean_absolute_difference_in_changes_between_members_as_percent_of_their_mean_size": 112.5}, "RPBE against r²SCAN+rVV10": {"on_each_member's_sign": {"agree": 2, "disagree": 0}, "on_each_pair's_order": {"agree": 1, "disagree": 0}, "mean_difference": -0.145, "mean_absolute_difference_as_percent_of_the_mean_size": 14.6, "mean_absolute_difference_in_changes_between_members_as_percent_of_their_mean_size": 37.5}}}, {"quantity": "the largest rise on the whole way from the reactants to the products, any desorption included, in eV", "methods_and_checks": ["Plane-wave PAW DFT on slabs in the DFT code, with no zero-point terms. A learned potential proposed the structures, r²SCAN+rVV10 converged them, and any other method is a single point on those. This sort of step missed our check against measurements. Against a barrier that we estimated from the measured lifetime of SiH₃ on Si(001) and an assumed prefactor, with zero-point terms added and the lowest of our mechanisms, r²SCAN+rVV10 was 0.34 eV too low (36% of its size). On the same structures the error was 0.34 eV (37%) in HSE06-D3(BJ), 0.53 eV (56%) in rev-vdW-DF2, 0.40 eV (43%) in RPBE. RPBE has no dispersion term, so can put a state that dispersion binds, as it does a large adsorbed molecule, far too high. The methods' agreement is therefore also counted without it."], "members": [{"member": "Ge, bridging neighbouring atoms of two dimers in one row (Ge and Ge)", "note": "Its own record lists a doubt.", "r²SCAN+rVV10": 1.03, "HSE06-D3(BJ)": 1.06, "rev-vdW-DF2": 0.75, "RPBE": 0.87}, {"member": "Si, bridging neighbouring atoms of two dimers in one row (Si and Si)", "note": "Its own record lists a doubt. In one of its states a bare dimer is flat, and the methods disagree on what that costs.", "r²SCAN+rVV10": 0.95, "HSE06-D3(BJ)": 1.08, "rev-vdW-DF2": 0.76, "RPBE": 0.82}], "agreement": {"margin": 0.03, "all methods but RPBE": {"on_each_member's_sign": {"agree": 2, "disagree": 0}, "on_each_pair's_order": {"agree": 0, "disagree": 0, "too_close_to_tell": 1}}, "all methods": {"on_each_member's_sign": {"agree": 2, "disagree": 0}, "on_each_pair's_order": {"agree": 0, "disagree": 0, "too_close_to_tell": 1}}, "HSE06-D3(BJ) against r²SCAN+rVV10": {"on_each_member's_sign": {"agree": 2, "disagree": 0}, "on_each_pair's_order": {"agree": 0, "disagree": 0, "too_close_to_tell": 1}, "mean_difference": 0.08, "mean_absolute_difference_as_percent_of_the_mean_size": 8.1, "mean_absolute_difference_in_changes_between_members_as_percent_of_their_mean_size": 125.0}, "rev-vdW-DF2 against r²SCAN+rVV10": {"on_each_member's_sign": {"agree": 2, "disagree": 0}, "on_each_pair's_order": {"agree": 0, "disagree": 0, "too_close_to_tell": 1}, "mean_difference": -0.235, "mean_absolute_difference_as_percent_of_the_mean_size": 23.7, "mean_absolute_difference_in_changes_between_members_as_percent_of_their_mean_size": 112.5}, "RPBE against r²SCAN+rVV10": {"on_each_member's_sign": {"agree": 2, "disagree": 0}, "on_each_pair's_order": {"agree": 1, "disagree": 0}, "mean_difference": -0.145, "mean_absolute_difference_as_percent_of_the_mean_size": 14.6, "mean_absolute_difference_in_changes_between_members_as_percent_of_their_mean_size": 37.5}}}, {"quantity": "the reaction energy, in eV", "methods_and_checks": ["Plane-wave PAW DFT on slabs in the DFT code, with no zero-point terms. A learned potential proposed the structures, r²SCAN+rVV10 converged them, and any other method is a single point on those. This sort of step missed our check against measurements. Against a barrier that we estimated from the measured lifetime of SiH₃ on Si(001) and an assumed prefactor, with zero-point terms added and the lowest of our mechanisms, r²SCAN+rVV10 was 0.34 eV too low (36% of its size). On the same structures the error was 0.34 eV (37%) in HSE06-D3(BJ), 0.53 eV (56%) in rev-vdW-DF2, 0.40 eV (43%) in RPBE. RPBE has no dispersion term, so can put a state that dispersion binds, as it does a large adsorbed molecule, far too high. The methods' agreement is therefore also counted without it."], "members": [{"member": "Ge, bridging neighbouring atoms of two dimers in one row (Ge and Ge)", "note": "Its own record lists a doubt.", "r²SCAN+rVV10": -0.38, "HSE06-D3(BJ)": -0.39, "rev-vdW-DF2": -0.46, "RPBE": -0.38}, {"member": "Si, bridging neighbouring atoms of two dimers in one row (Si and Si)", "note": "Its own record lists a doubt. In one of its states a bare dimer is flat, and the methods disagree on what that costs.", "r²SCAN+rVV10": -0.4, "HSE06-D3(BJ)": -0.38, "rev-vdW-DF2": -0.57, "RPBE": -0.49}], "agreement": {"margin": 0.03, "all methods but RPBE": {"on_each_member's_sign": {"agree": 2, "disagree": 0}, "on_each_pair's_order": {"agree": 0, "disagree": 0, "too_close_to_tell": 1}}, "all methods": {"on_each_member's_sign": {"agree": 2, "disagree": 0}, "on_each_pair's_order": {"agree": 0, "disagree": 0, "too_close_to_tell": 1}}, "HSE06-D3(BJ) against r²SCAN+rVV10": {"on_each_member's_sign": {"agree": 2, "disagree": 0}, "on_each_pair's_order": {"agree": 0, "disagree": 0, "too_close_to_tell": 1}, "mean_difference": 0.005, "mean_absolute_difference_as_percent_of_the_mean_size": 3.8, "mean_absolute_difference_in_changes_between_members_as_percent_of_their_mean_size": null}, "rev-vdW-DF2 against r²SCAN+rVV10": {"on_each_member's_sign": {"agree": 2, "disagree": 0}, "on_each_pair's_order": {"agree": 0, "disagree": 0, "too_close_to_tell": 1}, "mean_difference": -0.125, "mean_absolute_difference_as_percent_of_the_mean_size": 32.1, "mean_absolute_difference_in_changes_between_members_as_percent_of_their_mean_size": null}, "RPBE against r²SCAN+rVV10": {"on_each_member's_sign": {"agree": 2, "disagree": 0}, "on_each_pair's_order": {"agree": 0, "disagree": 0, "too_close_to_tell": 1}, "mean_difference": -0.045, "mean_absolute_difference_as_percent_of_the_mean_size": 11.5, "mean_absolute_difference_in_changes_between_members_as_percent_of_their_mean_size": null}}}]}